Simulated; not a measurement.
{"material": "amorphous Ta₅₇La₃₅Ti₈ oxide", "family": "optical oxide films and glasses", "design": {"base": "Ta", "second": "Ti", "second_percent": 8, "third": "La", "third_percent": 35, "fourth": null, "fourth_percent": 0}, "nominal_atomic_percent": {"La": 11.25, "O": 67.85, "Ta": 18.33, "Ti": 2.57}, "method": "The learned potential PET-MAD-S 1.6 cooled 6 melts of about 102 atoms (starting temperature 4200 to 4500 K) at 92 to 99 K/ps, with its pressure corrected to DFT's, to 45% of their starting temperature, and then to 300 K in a few ps. r²SCAN+rVV10 then relaxed each glass's atoms and volume at 0 K. Springs kept the hot anions from pairing. So fast a quench leaves more disorder than a real glass has, and the composition may really crystallise or unmix. VASP then calculated the cells in r²SCAN+rVV10 at one k-point, without spin. A cell counts as relaxed if no force is over 0.15 eV/Å. A learned potential proposes how the ions follow a strain or a field, and directions in which it slides are pinned. That can leave one cell's modulus a fifth too high. The moduli are Voigt's averages, an upper bound. Neighbours are counted within 1.32 times the cation's usual distance to its three nearest anions, and their means are over the cations. The mean bond length averages each kind of bond's median. The formation energy is from the elements' crystals and molecules, whose runs had their own cutoff and k-meshes, with no correction. The electrons' responses are plain r²SCAN's. The spectrum is of independent electrons on a finer mesh, with the empty bands raised by HSE06's shift. Tauc's line is fitted where α is 30,000 to 200,000 per cm, and no gap is given where it ends well below the cells' lowest transitions. The index is at 633 nm, from ε∞ in a finite field, with that spectrum's dispersion.", "check_against_measurements": {"summary": "Against measurements on dense films and bulk glasses of oxides and oxynitrides, this method's mean error, and its root-mean-square error in a change, were: density 1% low and 5% (45 cases); Young's modulus 18% low and 21% (29 cases); index 1% high and 3% (34 cases); dielectric constant κ 3% low and 37% (76 cases); Tauc gap 13% low and 23% (31 cases, and 1 with no value). Over amorphous materials of all sorts, they were 1% high and 2% for 50 bond lengths, and 1% high and 13% for 53 coordination numbers. No formation energy or thermal conductivity was compared.", "properties": {"density": {"bar": "met", "least_change_taken_as_resolved": "12%"}, "Young's modulus": {"bar": "missed, with an error in a change of 21% (23% among films), against a bar of 11% and 64% for predicting no change", "least_change_taken_as_resolved": "26%"}, "refractive index": {"bar": "missed, with an error in a change of 4.1% among films, against a bar of 3.5% and 19% for predicting no change", "least_change_taken_as_resolved": "7%"}, "dielectric constant κ": {"bar": "missed, with an error in a change of 37% (45% among films), against a bar of 15% and 90% for predicting no change", "least_change_taken_as_resolved": "57%"}, "Tauc gap": {"bar": "missed, with an error in a change of 23%, against a bar of 9% and 39% for predicting no change", "least_change_taken_as_resolved": "26%"}, "mean bond length": {"bar": "missed, with an error in a change of 2.7% among films, against a bar of 2% and 22% for predicting no change", "least_change_taken_as_resolved": "4%"}, "mean coordination number": {"bar": "missed, with an error in a change of 13% (15% among films), against a bar of 10% and 69% for predicting no change", "least_change_taken_as_resolved": "17%"}}}, "known_limit": "In the comparison with measurements, five of nine films with much La or Zr had a calculated κ of 1.6 to 1.8 times the measured one, though two of LaLuO₃ had a third too little. So a rise in κ that comes from adding either may not be real.", "density_g_per_cm3": {"mean": 7.171, "standard_error": 0.092, "cells": 6}, "youngs_modulus_gpa": {"mean": 88.313, "standard_error": 5.232, "cells": 6}, "refractive_index": {"mean": 2.093, "standard_error": 0.022, "cells": 4}, "static_dielectric_constant": {"mean": 22.969, "standard_error": 2.113, "cells": 4}, "tauc_gap_ev": {"mean": 4.819, "standard_error": 0.153, "cells": 4}, "mean_coordination": {"mean": 6.418, "standard_error": 0.067, "cells": 6}, "mean_bond_length_angstrom": {"mean": 2.206, "standard_error": 0.006, "cells": 6}, "formation_energy_ev_per_atom": {"mean": -3.346, "standard_error": 0.005, "cells": 6}, "reuss_lower_bound_on_youngs_modulus_gpa": 66.571, "neighbours": {"La": {"O": {"number": 7.882, "median_distance_angstrom": 2.524}}, "O": {"La": {"number": 1.295, "median_distance_angstrom": 2.524}, "Ta": {"number": 1.546, "median_distance_angstrom": 1.977}, "Ti": {"number": 0.198, "median_distance_angstrom": 1.916}}, "Ta": {"O": {"number": 5.714, "median_distance_angstrom": 1.977}}, "Ti": {"O": {"number": 5.125, "median_distance_angstrom": 1.916}}}, "spectrum": {"note": "Near and below the gap it includes the defect states that so fast a quench leaves.", "photon_energy_ev": [3.8, 4.3, 4.8, 5.3, 5.8, 6.3, 6.8, 7.3, 7.8], "epsilon_2": [0.0, 0.0, 0.031, 0.435, 1.667, 3.45, 4.909, 5.512, 5.148]}, "notes_on_the_results": {"remarks": ["HSE06's highest filled and lowest empty levels at Γ, which may be a defect's, lie 4.81, 5.10, 4.35, 4.99 eV apart in the cells. It puts the six levels on each side of the gap 1.14 eV further apart, on average, than r²SCAN does.", "Tauc's line is fitted to the cells' mean r²SCAN spectrum of independent electrons, raised by that much, where α is 30,000 to 200,000 cm⁻¹. α first reaches 10,000 cm⁻¹ at 4.95 eV and 100,000 cm⁻¹ at 5.55 eV.", "The cells' own indices are 2.117, 2.044, 2.141, 2.070, and those cells' mean density is 7.187 g/cm³."]}, "run_times": ["melt and quench on the learned potential PET-MAD-S 1.6 (with VASP's single points, to correct its pressure), 6 runs (99 to 103 atoms): 5,740 to 8,713 s each on 4 vCPUs (AMD EPYC, Intel Xeon).", "r²SCAN+rVV10 relaxation in VASP, 6 runs (99 to 103 atoms): 682 to 5,360 s each on 16 vCPUs (AMD EPYC, Intel Xeon).", "r²SCAN response to a field in VASP, 4 runs (99 to 103 atoms): 2,038 to 3,332 s each on 16 vCPUs (AMD EPYC, Intel Xeon).", "r²SCAN+rVV10 force constants in VASP, 4 runs (99 to 103 atoms): 922 to 2,161 s each on 16 vCPUs (AMD EPYC).", "r²SCAN+rVV10 elastic constants in VASP, 6 runs (99 to 103 atoms): 2,062 to 4,241 s each on 16 vCPUs (AMD EPYC).", "HSE06 levels in VASP, 4 runs (99 to 103 atoms): 428 to 599 s each on 16 vCPUs (AMD EPYC, Intel Xeon).", "r²SCAN optical spectrum in VASP, 4 runs (99 to 103 atoms): 873 to 2,032 s each on 16 vCPUs (AMD EPYC, Intel Xeon).", "r²SCAN response to a field in VASP (again, by damped steps, as the Born charges had missed their sum rule) (99 atoms): 2,439 s on 16 vCPUs (Intel Xeon)."]}